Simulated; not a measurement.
{"formula": "ZnMnAs2O7", "space_group": "P2_1/c", "property": "altermagnetism and spin splitting", "method": {"name": "r²SCAN+U (U = 1.7 eV on Mn)", "program": "dft", "known_error": "Its classing of a given order agreed with a second analysis for all 137 antiferromagnets in our tests, and r²SCAN overstated the largest splitting by 40% in the one metal that we set against photoemission (Yang et al., arXiv:2405.12575)."}, "notes": ["These values belong to the calculated collinear order, which may well not be the real one, and another order would have others.", "The remaining notes are on the crystal's structure and ground state.", "In our tests on oxides of divalent Mn or Ni, the gap in r²SCAN with a U was mostly too narrow, by up to 1.8 eV.", "r²SCAN+U can choose the wrong magnetic order, or give one to a crystal that really has none."], "caution": "The crystal's structure or ground state is in some doubt; see the notes after the results.", "structure": {"cell": {"a": 7.29, "b": 8.653, "c": 9.575, "beta": 116.89}, "sites": [["Zn", "4e", 0.2419, 0.0594, 0.1233], ["Mn", "4e", 0.2579, 0.0555, 0.6247], ["As", "4e", 0.0225, 0.74, 0.7154], ["As", "4e", 0.4816, 0.7465, 0.04], ["O", "4e", 0.0065, 0.5804, 0.6106], ["O", "4e", 0.1485, 0.2464, 0.7122], ["O", "4e", 0.0334, 0.598, 0.1243], ["O", "4e", 0.247, 0.7025, 0.8831], ["O", "4e", 0.3562, 0.2536, 0.5404], ["O", "4e", 0.4645, 0.5898, 0.626], ["O", "4e", 0.4948, 0.087, 0.3528]], "relaxed_in": "r²SCAN+U (U = 1.7 eV on Mn)", "starting_structure": "a calculated one from the Materials Project"}, "values": {"is_altermagnet": true, "largest_spin_moment_within_a_sphere_μB": 4.21, "wave_type": "d", "mean_splitting_in_the_top_1_eV_of_filled_states_eV": 0.005, "mean_splitting_in_the_bottom_1_eV_of_empty_states_eV": 0.004, "largest_splitting_in_those_filled_states_eV": 0.028, "is_clearly_below_other_sorts_of_order": false, "best_other_order_less_best_altermagnet_meV_per_magnetic_atom": null}, "ground_state": {"method": "r²SCAN+U", "program": "dft", "energy_above_hull_meV_per_atom": 11, "magnetic_order": "antiferromagnetic"}, "notes_on_the_results": {"notes": ["In the calculated order, spins are parallel out to 5.17 Å, and opposed in all of the Mn–Mn pairs at 5.41 Å and in all at 5.85 Å. The real crystal's pattern can be another.", "It is an altermagnet, of d-wave type. No translation or inversion takes one spin's atoms to the other's, but a twofold screw rotation does. So the two spins' bands are split, with a sign that changes across two surfaces through Γ. Of the orders that were searched, the best that isn't an altermagnet came out no higher than it. That compares the best order of each sort on the structure and k-points of the search's rougher runs, and so leaves out what each gains by relaxing. An order that alternates from cell to cell is no altermagnet. For each of the 7 distinct ways to double the cell, the one that is most like this order was also run, with no atom moved from this order's own relaxed structure. The lowest of those, which alternates across the (1 1 −1) planes, lies 0.7 meV per Mn higher.", "The splittings leave out spin–orbit coupling, and are between each band and the same band of the other spin at its k-point. A mean splitting is over a mesh of 251 k-points that is skewed to keep off the planes where symmetry allows no splitting. The largest splitting found in the top 1 eV of the filled states is 0.028 eV, between −0.21 and −0.18 eV from the valence top, at a point near k = (0.22, 0.24, 0.32). Bands are paired in order of energy, which understates a splitting where they cross. Here k is in the reciprocal axes of the conventional cell.", "The remaining notes are on the crystal's structure and ground state.", "The crystal's relaxation moved far from the starting structure."]}, "run_times": {"this_property": ["r²SCAN+U single point with band energies (44 atoms, 72 k-points, bands at 125 k-points, spin-polarised): 99 s on 16 vCPUs (AMD EPYC).", "r²SCAN+U single point, 8 runs (spin-polarised): from 34 s (44 atoms, 48 k-points) to 1.7 min (88 atoms, 24 k-points) on 16 vCPUs, summing to 11 min.", "Together these used 3.3 vCPU-hours."]}}